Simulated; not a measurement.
{"formula": "SiF4", "space_group": "I-43m", "property": "band gap under pressure", "method": {"name": "r²SCAN+rVV10, from cells of slightly less and more volume with the shape and atoms relaxed, at 0 K", "program": "dft", "known_error": "In our tests of r²SCAN on nine mostly stiff crystals without moments, the gap's dE/d ln V was on average 1.0 eV from the measured one and its dE/dP 7 meV per GPa, though a soft crystal's error per GPa can be many times that."}, "notes": ["Its molecules, chains or layers are only weakly bound to one another, so the modulus, and any slope per GPa, is rough.", "The remaining notes are on the crystal's structure and ground state.", "In a crystal of molecules, the gap in r²SCAN+rVV10 was typically 35 to 45% narrower than by G₀W₀ in our tests."], "caution": "Some of these results are doubtful; see the notes after them.", "structure": {"cell": {"a": 5.242}, "sites": [["Si", "2a", 0, 0, 0], ["F", "8c", 0.172, 0.172, 0.172]], "relaxed_in": "r²SCAN+rVV10", "starting_structure": "a measured one from the Crystallography Open Database"}, "values": {"gap_slope_with_pressure_meV_per_GPa": 12.5, "gap_slope_with_log_volume_eV": -0.15, "least_direct_gap_slope_with_log_volume_eV": -2.11, "hydrostatic_bulk_modulus_GPa": 12.2}, "ground_state": {"method": "r²SCAN+rVV10", "program": "dft", "energy_above_hull_meV_per_atom": 0, "band_gap_eV": 8.8, "magnetic_order": "none"}, "notes_on_the_results": {"notes": ["With 2% less and more volume (steps of 0.02 in ln V), and the shape and atoms relaxed, the pressure changes by +0.26 and −0.23 GPa, which is a bulk modulus of 12.2 GPa.", "The r²SCAN+rVV10 gap changes by +4 meV when squeezed and by −3 meV when stretched, so dE/d ln V is −0.15 eV and dE/dP is 12.5 meV per GPa.", "The least direct gap changes by +40 meV when squeezed and by −44 meV when stretched, so its dE/d ln V is −2.11 eV and its dE/dP is 173.4 meV per GPa.", "A slope of under 1 eV in the volume is within the method's error, so even its sign is unsure.", "The remaining notes are on the crystal's structure and ground state.", "Its volume ends 9% smaller than in the measured structure from which it began. The calculation leaves out thermal and zero-point expansion.", "Learned potentials relaxed some other structures of this formula and put them higher, and DFT didn't calculate them, so one may still be lower."]}, "run_times": {"this_property": ["r²SCAN+rVV10 relaxation in a fixed cell, 3 runs (5 atoms, 8×8×8 k-mesh): from 6 s (1 step) to 8 s (3 steps) on 4 vCPUs (Intel Xeon), summing to 22 s.", "r²SCAN+rVV10 single point with band energies, 3 runs (5 atoms, 5×5×5 k-mesh, bands at 33 k-points): 5 s each on 4 vCPUs (Intel Xeon), summing to 15 s.", "Together these used 2.5 vCPU-minutes."]}}